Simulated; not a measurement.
{"formula": "Sr4NiRu3O12", "space_group": "Im-3m", "property": "band gap", "method": {"name": "HSE06, without phonons or spin–orbit coupling", "program": "dft", "known_error": "In our tests HSE06 left no gap in two magnets that are measured to have one of about 1 eV or more."}, "notes": ["The calculation keeps the crystal's symmetry, so it could miss a gap that needs orbitals or charges to order, or atoms to pair.", "Spin–orbit coupling, which is left out, can open a gap in a partly filled 4d or 5d shell.", "An atomic sphere holds only a third to three quarters of a 4d or 5d ion's spin.", "The remaining notes are on the crystal's structure and ground state.", "r²SCAN+U can choose the wrong magnetic order, or give one to a crystal that really has none."], "caution": "Some of these results are doubtful; see the notes after them.", "structure": {"cell": {"a": 7.857}, "sites": [["Sr", "8c", 0.25, 0.25, 0.25], ["Ni", "2a", 0, 0, 0], ["Ru", "6b", 0, 0.5, 0.5], ["O", "12d", 0.25, 0, 0.5], ["O", "12e", 0.257, 0, 0]], "relaxed_in": "r²SCAN+U (U = 2.4 eV on Ni)", "starting_structure": "a calculated one from the Alexandria database"}, "values": {"band_gap_eV": 0.0, "sizes_of_the_largest_moments_within_atomic_spheres_μB": {"Ni": 1.75, "Ru": 1.51, "O": 0.24}}, "ground_state": {"method": "r²SCAN+U", "program": "dft", "energy_above_hull_meV_per_atom": 35, "band_gap_eV": 0.0, "magnetic_order": "antiferromagnetic"}, "notes_on_the_results": {"notes": ["Those differ slightly, which adds to the error of any difference between the runs, and can by itself fail a check.", "HSE06's state is the lower of two that were found with the d or f orbitals filled differently, by 8 meV per atom.", "HSE06's run for the gap ends with other moments than the ground state's: the net moment per formula unit goes from 0.00 to 1.00 μB.", "The remaining notes are on the crystal's structure and ground state.", "The ground state's Fermi level lies about 0.4 eV above a gap of about 0.3 eV, with 2 electrons between them for every 40 atoms.", "The crystal comes out as a metal with its U, which suits insulators: a U favours moments, and an order of charges or orbitals that would open a gap can be missed.", "The ground state leaves out spin–orbit coupling, which is strong on Ru, and can change or remove the moments, and with them the order and any gap."]}, "run_times": {"this_property": ["HSE06 single point with band energies, 2 runs (40 atoms, 32 k-points, bands at 2 k-points, spin-polarised): 52 s to 2.2 min each on 32 vCPUs.", "PBEsol+U single point, 4 runs (40 atoms, 2×2×2 k-mesh, spin-polarised): 20 to 38 s each on 4 vCPUs (Intel Xeon), summing to 1.9 min.", "PBEsol+U search for the lowest filling of the orbitals (40 atoms, 2×2×2 k-mesh, spin-polarised, light settings): 12 min on 4 vCPUs (Intel Xeon).", "PBEsol+U single point, 2 runs (40 atoms, 2×2×2 k-mesh, spin-polarised): 53 to 88 s each on 4 vCPUs (Intel Xeon).", "PBEsol+U single point (40 atoms, 2×2×2 k-mesh, spin-polarised): 1.7 min on 16 vCPUs (Intel Xeon).", "Together these used 3.2 vCPU-hours."]}}